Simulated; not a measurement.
{"formula": "SrSc3(BO3)4", "space_group": "R32", "property": "surface energy and work function", "of": {"face": "(0 1 -1 2)", "termination": "half a plane of O, with ScB at 0.51 Å, half a plane of O at 0.66 Å and O at 0.85 Å beneath it as cut"}, "method": {"name": "r²SCAN on a slab", "program": "dft", "known_error": "In our r²SCAN tests on four faces of Fe and Ni, work functions were 0.25 to 1.0 eV too low, and Fe's mean surface energy matched measurement; other magnets' are untested."}, "notes": ["The slab was started in the crystal's magnetic order, and no other was tried at the face.", "The surface stress is rough: in our test on one face of a metal, it went from 0.8 to 1.9 N/m with the mesh and the thickness.", "The cut isn't flat, but goes round some atoms.", "The cut breaks 9.7 Sc–O (2.04 to 2.15 Å) and 3.2 Sr–O (2.55 Å) bonds per nm², for the two new faces together.", "The slab is bare and stoichiometric. A learned potential (PET-OMat) chose its cut and starting positions, from which r²SCAN relaxed it. A reconstruction may have been missed, and no other thickness was tried.", "The remaining notes are on the crystal's structure and ground state.", "Without a U, r²SCAN can turn an insulating oxide or halide with moments into a metal.", "r²SCAN can give a metal moments that are too large, or that the real one lacks, and can choose the wrong order."], "caution": "The crystal's structure or ground state is in some doubt; see the notes after the results.", "structure": {"cell": {"a": 9.84, "c": 8.083}, "sites": [["Sr", "3a", 0, 0, 0], ["Sc", "9d", 0.5512, 0, 0], ["B", "3b", 0, 0, 0.5], ["B", "9e", 0.4467, 0, 0.5], ["O", "9e", 0.5871, 0, 0.5], ["O", "9e", 0.8603, 0, 0.5], ["O", "18f", 0.023, 0.2179, 0.1884]], "relaxed_in": "r²SCAN", "starting_structure": "a calculated one from the Alexandria database", "slab": {"atoms": 60, "thickness_A": 11.0, "surface_cell": {"a": 6.29, "b": 9.84, "gamma": 90.0}}}, "values": {"surface_energy_J_per_m2": 0.94, "work_function_eV": 6.11, "tensile_surface_stress_averaged_over_directions_N_per_m": 0.7, "outer_atoms_move_out_from_slab_middle_A": {"O": -0.13}}, "ground_state": {"method": "r²SCAN", "program": "dft", "energy_above_hull_meV_per_atom": 40, "magnetic_order": "ferromagnetic", "kind_of_order_is_decided_in_this_method": false}, "notes_on_the_results": {"notes": ["The remaining notes are on the crystal's structure and ground state.", "The magnetic order is undecided, since the lowest states are too close to rank with confidence.", "The ground state's Fermi level lies about 0.3 eV below a gap of about 4.9 eV, with 1 hole between them for every 20 atoms. A functional without exact exchange, or a high symmetry, can spread out a carrier that the real crystal traps."]}, "run_times": {"this_property": ["The learned potential PET-OMat, first guess at the structure, which DFT may not use (20 atoms): 11 s on 4 vCPUs (AMD EPYC).", "The learned potential PET-OMat, screening and relaxations of candidate slabs, 4 runs: from 94 s (at most 96 atoms, 1 face) to 23 min (at most 200 atoms, 7 faces) on 16 vCPUs (AMD EPYC), summing to 31 min.", "r²SCAN relaxation in a fixed cell, 4 runs (spin-polarised, cell with vacuum): from 1.7 min (60 atoms, 30 k-points, 6 steps) to 14 min (80 atoms, 20 k-points, 10 steps) on 16 vCPUs, summing to 21 min.", "r²SCAN single point, 8 runs (spin-polarised): from 52 s (20 atoms, 882 k-points) to 7.5 min (40 atoms, 81 k-points, cell with vacuum) on 16 vCPUs, summing to 31 min.", "r²SCAN single point with band energies (80 atoms, 42 k-points, bands at 17 k-points, spin-polarised, cell with vacuum): 10 min on 16 vCPUs (Intel Xeon).", "Together these used 25 vCPU-hours.", "These runs were for 4 cuts of its faces together."]}}